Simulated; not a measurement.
{"material": "amorphous Hf₀.₆Sc₀.₄O₁.₈ on InP", "family": "amorphous insulators on silicon, germanium and other cubic channels", "design": {"channel": "InP", "host": "Hf", "guest": "Sc", "share": 0.4, "nitrogen": 0}, "what": "one periodic stack of amorphous Hf₀.₆Sc₀.₄O₁.₈ and InP(001), with two interfaces", "formula": "Hf30In48Sc20O102P40", "method": "A stack is periodic, with two abrupt interfaces on InP(001), and has no native oxide, interlayer, hydrogen or fixed charge. Both of the channel's faces end in In. The insulator has just enough extra anions to take the electrons of the faces' cut bonds. The insulator was melted and quenched between the faces by the learned potential PET-MAD, with every mass set to 25 u, under restraints that keep the channel whole, its back bonds free of anions, the anions apart and the film unpolarised. Then r²SCAN relaxed it for up to about eight steps at one k-point, with the channel's inner planes held, and lined up the two sides by the potentials at their atoms. The insulator's edges are medians over 6 cells of the glass alone, which PET-MAD quenched and r²SCAN relaxed. They are from PBE0 with 1/ε∞ of exact exchange, in one snapshot of PET-MAD's zero-point and 300 K vibrations. The channel's edges are HSE06's at r²SCAN's lattice, with the valence edge raised as spin–orbit coupling raises r²SCAN's. The code is our DFT code, but for the channel's lattice and spin–orbit shift and the glass's ε∞, which are VASP's.", "check_against_measurements": {"summary": "This method failed its check, against internal photoemission from one group on 12 channels and photoemission from seven groups on silicon. Between channels, a change in the insulator's conduction edge over the channel's valence edge was 0.68 eV off (root mean square), where 0.5 was allowed and predicting no change gives 0.70. A change of insulator was 0.69 eV off for electrons, against 0.64, and 0.87 for holes, against 0.92. Without silica, both were about twice as far off as predicting no change. Against internal photoemission, the conduction edges of insulators other than silica lay 0.5 eV too low on silicon, on average, and 0.5 eV too high on germanium. Barriers for holes were 0.7 eV too high on average, and Al₂O₃'s and HfO₂'s on silicon 0.9 to 2.3 eV too high. Nine of the alloy channels weren't compared, SiGe among them. The channel's gap, which the barrier for electrons subtracts, is unchecked, as are the density, the permittivity and the bonds.", "properties": {}}, "caveats": ["The potential feels no long-range field, and it sets where the ions near the interface end up, and so the interface's dipole. Melting eight pairs again in r²SCAN moved their mean barriers by up to 0.7 eV, and the standard errors leave that out.", "A stack has a gap if r²SCAN gives it over 0.3 eV at its one k-point. The others are averaged in, and the mean is unsound if they are the majority.", "By our own rule, a cell is partly crystallised if its cations' strongest Bragg peak is over half a perfect crystal's. Glassy ones have 0.15 to 0.4 of it, and some lie between.", "The hybrid's gaps of these glasses can miss those of real films by about 2 eV either way. Silica's is 9.9 eV against a measured 8.9 (Afanas'ev and Stesmans, 2000)."], "this_stack": {"electron_barrier_ev": 2.343, "hole_barrier_ev": 2.403, "r2scan_gap_at_one_k_point_ev": 1.593}, "mean_of_all_stacks": {"electron_barrier_ev": 2.639, "hole_barrier_ev": 2.106, "percent_with_a_gap": 100.0}, "partly_crystallised": false, "strongest_bragg_peak_of_the_cations": 0.373, "mean_atom_of_the_channel_faces": {"bonds_to_insulator_anions": 2.25, "bonds_to_insulator_cations": 0.125, "bonds_along_the_face": 0.0, "share_with_under_four_bonds": 0.062}, "largest_force_left_ev_angstrom": 0.114, "quench_ps": 13.8, "structure_from_learned_potential": {"lattice_angstrom": [[11.81, 0.0, 0.0], [0.0, 11.81, 0.0], [0.0, 0.0, 31.301]], "sites_fractional": [["In", 0.9925, 0.0003, 0.4583], ["In", 0.2236, 0.2383, 0.4802], ["In", 0.0023, 0.5101, 0.476], ["In", 0.2094, 0.735, 0.4806], ["In", 0.5051, 0.9972, 0.4711], ["In", 0.7235, 0.2149, 0.4772], ["In", 0.463, 0.4777, 0.4857], ["In", 0.7745, 0.7746, 0.4635], ["P", 0.1206, 0.375, 0.4285], ["P", 0.3675, 0.1255, 0.4294], ["P", 0.1274, 0.868, 0.4229], ["P", 0.3643, 0.6229, 0.4349], ["P", 0.6199, 0.3777, 0.4347], ["P", 0.8617, 0.1335, 0.4197], ["P", 0.6232, 0.8743, 0.4196], ["P", 0.88, 0.6234, 0.4231], ["In", 0.0006, 0.2537, 0.3778], ["In", 0.2524, 0.0008, 0.378], ["In", 0.0004, 0.7481, 0.3756], ["In", 0.2483, 0.4993, 0.3807], ["In", 0.4975, 0.2508, 0.3808], ["In", 0.7471, 0.9994, 0.3748], ["In", 0.4936, 0.7412, 0.3798], ["In", 0.7454, 0.497, 0.3797], ["P", 0.125, 0.125, 0.3301], ["P", 0.375, 0.375, 0.3301], ["P", 0.125, 0.625, 0.3301], ["P", 0.375, 0.875, 0.3301], ["P", 0.625, 0.125, 0.3301], ["P", 0.875, 0.375, 0.3301], ["P", 0.625, 0.625, 0.3301], ["P", 0.875, 0.875, 0.3301], ["In", 0.0, 0.0, 0.283], ["In", 0.25, 0.25, 0.283], ["In", 0.0, 0.5, 0.283], ["In", 0.25, 0.75, 0.283], ["In", 0.5, 0.0, 0.283], ["In", 0.75, 0.25, 0.283], ["In", 0.5, 0.5, 0.283], ["In", 0.75, 0.75, 0.283], ["P", 0.125, 0.375, 0.2358], ["P", 0.375, 0.125, 0.2358], ["P", 0.125, 0.875, 0.2358], ["P", 0.375, 0.625, 0.2358], ["P", 0.625, 0.375, 0.2358], ["P", 0.875, 0.125, 0.2358], ["P", 0.625, 0.875, 0.2358], ["P", 0.875, 0.625, 0.2358], ["In", 0.0, 0.25, 0.1886], ["In", 0.25, 0.0, 0.1886], ["In", 0.0, 0.75, 0.1886], ["In", 0.25, 0.5, 0.1886], ["In", 0.5, 0.25, 0.1886], ["In", 0.75, 0.0, 0.1886], ["In", 0.5, 0.75, 0.1886], ["In", 0.75, 0.5, 0.1886], ["P", 0.125, 0.125, 0.1415], ["P", 0.375, 0.375, 0.1415], ["P", 0.125, 0.625, 0.1415], ["P", 0.375, 0.875, 0.1415], ["P", 0.625, 0.125, 0.1415], ["P", 0.875, 0.375, 0.1415], ["P", 0.625, 0.625, 0.1415], ["P", 0.875, 0.875, 0.1415], ["In", 0.9988, 0.0024, 0.0947], ["In", 0.2506, 0.2514, 0.0925], ["In", 0.0054, 0.4998, 0.0942], ["In", 0.2519, 0.7502, 0.0929], ["In", 0.5025, 0.9992, 0.0908], ["In", 0.7564, 0.2375, 0.0969], ["In", 0.4969, 0.5029, 0.0949], ["In", 0.75, 0.7511, 0.0956], ["P", 0.1373, 0.3867, 0.0443], ["P", 0.3727, 0.128, 0.0375], ["P", 0.1297, 0.8853, 0.0489], ["P", 0.374, 0.6229, 0.045], ["P", 0.6273, 0.3636, 0.055], ["P", 0.8665, 0.1136, 0.0458], ["P", 0.638, 0.8752, 0.0438], ["P", 0.8781, 0.6285, 0.0501], ["In", 0.9899, 0.2621, 0.0105], ["In", 0.2213, 0.018, 0.9939], ["In", 0.007, 0.7496, 0.0048], ["In", 0.2309, 0.5353, 0.9907], ["In", 0.4822, 0.2907, 0.0041], ["In", 0.7866, 0.9616, 0.9885], ["In", 0.5342, 0.719, 0.005], ["In", 0.7611, 0.4811, 0.0116], ["Sc", 0.8756, 0.4639, 0.9233], ["Hf", 0.5487, 0.2119, 0.7681], ["O", 0.7113, 0.8362, 0.5557], ["O", 0.575, 0.1551, 0.6078], ["O", 0.6246, 0.5744, 0.9908], ["O", 0.2338, 0.3831, 0.7679], ["O", 0.4351, 0.7421, 0.7724], ["Hf", 0.2656, 0.879, 0.884], ["O", 0.0915, 0.608, 0.6792], ["O", 0.0596, 0.3591, 0.7016], ["O", 0.0736, 0.4696, 0.59], ["O", 0.8366, 0.7382, 0.7585], ["Sc", 0.9315, 0.9961, 0.6259], ["O", 0.0811, 0.1334, 0.9785], ["O", 0.4645, 0.8202, 0.5905], ["Hf", 0.6473, 0.4583, 0.8148], ["Hf", 0.7998, 0.0081, 0.7727], ["O", 0.2642, 0.9897, 0.5984], ["O", 0.9729, 0.9286, 0.7769], ["Sc", 0.1349, 0.8867, 0.5834], ["Sc", 0.6843, 0.3591, 0.6946], ["Hf", 0.3664, 0.3667, 0.8133], ["O", 0.377, 0.211, 0.7822], ["O", 0.6207, 0.2696, 0.5336], ["O", 0.4265, 0.0808, 0.5314], ["Hf", 0.5242, 0.8031, 0.6503], ["Hf", 0.7326, 0.2401, 0.5853], ["O", 0.1015, 0.9663, 0.6538], ["O", 0.5827, 0.4929, 0.6842], ["O", 0.8428, 0.0649, 0.8343], ["O", 0.7466, 0.2377, 0.6526], ["Hf", 0.0166, 0.0474, 0.9278], ["Hf", 0.7517, 0.7226, 0.8199], ["Hf", 0.4632, 0.2348, 0.5551], ["O", 0.5346, 0.3177, 0.8218], ["O", 0.8755, 0.44, 0.5174], ["O", 0.8885, 0.4494, 0.6495], ["O", 0.9465, 0.1299, 0.7616], ["Sc", 0.1847, 0.5483, 0.7781], ["O", 0.1465, 0.1321, 0.71], ["Hf", 0.7948, 0.7448, 0.6028], ["O", 0.9087, 0.2798, 0.5931], ["O", 0.5498, 0.2399, 0.7042], ["O", 0.797, 0.3696, 0.8233], ["O", 0.316, 0.5405, 0.8269], ["Hf", 0.563, 0.5201, 0.9311], ["Sc", 0.5366, 0.9183, 0.8123], ["O", 0.6805, 0.6617, 0.5017], ["O", 0.3845, 0.8316, 0.6912], ["O", 0.3516, 0.1204, 0.678], ["O", 0.3456, 0.7237, 0.8685], ["O", 0.145, 0.1627, 0.8038], ["O", 0.2852, 0.9597, 0.7533], ["Sc", 0.9329, 0.2739, 0.6604], ["Hf", 0.0319, 0.0056, 0.7149], ["O", 0.5337, 0.9738, 0.6646], ["O", 0.5281, 0.5578, 0.5446], ["Sc", 0.3734, 0.9281, 0.5539], ["Sc", 0.1016, 0.3065, 0.853], ["O", 0.002, 0.3359, 0.7937], ["O", 0.1765, 0.7174, 0.7895], ["O", 0.6574, 0.054, 0.4959], ["Hf", 0.261, 0.618, 0.6558], ["O", 0.4945, 0.3598, 0.6073], ["O", 0.0269, 0.0324, 0.5752], ["O", 0.5402, 0.5232, 0.8639], ["O", 0.9567, 0.8257, 0.6044], ["O", 0.8505, 0.3542, 0.7192], ["O", 0.3927, 0.9052, 0.9273], ["O", 0.4702, 0.4986, 0.775], ["O", 0.9345, 0.8659, 0.96], ["O", 0.179, 0.7512, 0.626], ["O", 0.8934, 0.3894, 0.9813], ["O", 0.5701, 0.7677, 0.8493], ["Sc", 0.7221, 0.513, 0.5302], ["Hf", 0.771, 0.9777, 0.8843], ["Hf", 0.0328, 0.7657, 0.6626], ["O", 0.8434, 0.066, 0.9345], ["Sc", 0.2812, 0.7915, 0.7434], ["O", 0.7066, 0.8871, 0.7976], ["O", 0.7886, 0.8094, 0.8778], ["O", 0.7813, 0.0513, 0.6002], ["O", 0.7134, 0.1521, 0.7734], ["Hf", 0.4919, 0.6066, 0.7239], ["O", 0.1086, 0.5185, 0.8375], ["O", 0.5255, 0.6984, 0.9369], ["O", 0.2583, 0.5172, 0.9267], ["O", 0.1483, 0.2875, 0.5392], ["O", 0.3246, 0.2222, 0.6036], ["O", 0.2823, 0.4741, 0.628], ["O", 0.1016, 0.8198, 0.7205], ["Hf", 0.0244, 0.0485, 0.8268], ["Sc", 0.6805, 0.0472, 0.6541], ["O", 0.1317, 0.7534, 0.8889], ["O", 0.171, 0.9664, 0.8387], ["O", 0.2658, 0.3189, 0.8585], ["O", 0.8344, 0.6079, 0.5699], ["O", 0.1728, 0.9658, 0.9325], ["O", 0.1096, 0.238, 0.629], ["O", 0.4676, 0.4001, 0.9565], ["Hf", 0.2165, 0.6034, 0.8776], ["O", 0.0073, 0.5732, 0.7625], ["Hf", 0.958, 0.7654, 0.8972], ["O", 0.3047, 0.6126, 0.7204], ["O", 0.511, 0.0376, 0.7659], ["O", 0.3793, 0.3361, 0.5136], ["Hf", 0.8365, 0.2759, 0.7743], ["O", 0.9233, 0.624, 0.9256], ["O", 0.8644, 0.6906, 0.6647], ["O", 0.6685, 0.9189, 0.9409], ["O", 0.7361, 0.9723, 0.7148], ["O", 0.6075, 0.7313, 0.705], ["O", 0.2309, 0.8469, 0.5331], ["O", 0.8309, 0.1665, 0.5306], ["O", 0.9716, 0.9404, 0.8786], ["O", 0.7072, 0.8575, 0.6437], ["O", 0.6297, 0.6225, 0.7887], ["Hf", 0.7668, 0.801, 0.7032], ["Sc", 0.9703, 0.501, 0.7012], ["Sc", 0.7725, 0.9924, 0.5345], ["Hf", 0.9112, 0.4573, 0.5864], ["O", 0.9427, 0.7155, 0.833], ["Sc", 0.0073, 0.1792, 0.5455], ["Sc", 0.9374, 0.4914, 0.8268], ["O", 0.7812, 0.5654, 0.8425], ["O", 0.6081, 0.9853, 0.8661], ["O", 0.6658, 0.3588, 0.7591], ["O", 0.0416, 0.1558, 0.88], ["Sc", 0.4186, 0.9937, 0.7116], ["Hf", 0.1938, 0.3543, 0.5952], ["O", 0.9324, 0.1058, 0.6754], ["Hf", 0.1201, 0.2673, 0.75], ["Sc", 0.4638, 0.2295, 0.6483], ["O", 0.7097, 0.4507, 0.9275], ["O", 0.4783, 0.8457, 0.5087], ["Sc", 0.5426, 0.5169, 0.6176], ["O", 0.9195, 0.8895, 0.6866], ["O", 0.8725, 0.904, 0.4942], ["O", 0.1373, 0.672, 0.9783], ["Sc", 0.2962, 0.0582, 0.8034], ["O", 0.9737, 0.3966, 0.8801], ["O", 0.6293, 0.6736, 0.607], ["O", 0.4386, 0.6373, 0.6539], ["Hf", 0.0119, 0.7484, 0.7756], ["Hf", 0.2146, 0.1055, 0.6422], ["O", 0.7219, 0.4172, 0.5856], ["Hf", 0.5691, 0.7366, 0.5446], ["O", 0.3859, 0.9494, 0.8414], ["Hf", 0.4603, 0.6447, 0.8248], ["Hf", 0.5398, 0.852, 0.908], ["O", 0.0819, 0.1219, 0.4917], ["O", 0.1032, 0.6213, 0.5066]]}, "structure_after_r2scan": {"lattice_angstrom": [[11.81, 0.0, 0.0], [0.0, 11.81, 0.0], [0.0, 0.0, 31.301]], "sites_fractional": [["In", 0.9935, 0.9986, 0.4577], ["In", 0.2278, 0.237, 0.4787], ["In", 0.0198, 0.5128, 0.4712], ["In", 0.2203, 0.7395, 0.4793], ["In", 0.5063, 0.9927, 0.4701], ["In", 0.7251, 0.2104, 0.4753], ["In", 0.4616, 0.4824, 0.4868], ["In", 0.7714, 0.7713, 0.4659], ["P", 0.128, 0.3718, 0.4256], ["P", 0.3702, 0.1247, 0.4288], ["P", 0.1302, 0.8687, 0.4223], ["P", 0.3678, 0.6236, 0.4332], ["P", 0.6206, 0.3788, 0.4354], ["P", 0.8634, 0.1315, 0.4187], ["P", 0.6249, 0.8699, 0.4195], ["P", 0.881, 0.6246, 0.4237], ["In", 0.001, 0.2531, 0.3772], ["In", 0.2531, 0.0021, 0.3777], ["In", 0.0008, 0.7493, 0.3759], ["In", 0.2514, 0.5011, 0.3797], ["In", 0.4992, 0.2524, 0.3812], ["In", 0.7465, 0.9975, 0.3748], ["In", 0.4941, 0.7404, 0.3793], ["In", 0.7455, 0.4972, 0.3804], ["P", 0.125, 0.125, 0.3301], ["P", 0.375, 0.375, 0.3301], ["P", 0.125, 0.625, 0.3301], ["P", 0.375, 0.875, 0.3301], ["P", 0.625, 0.125, 0.3301], ["P", 0.875, 0.375, 0.3301], ["P", 0.625, 0.625, 0.3301], ["P", 0.875, 0.875, 0.3301], ["In", 0.0, 0.0, 0.283], ["In", 0.25, 0.25, 0.283], ["In", 0.0, 0.5, 0.283], ["In", 0.25, 0.75, 0.283], ["In", 0.5, 0.0, 0.283], ["In", 0.75, 0.25, 0.283], ["In", 0.5, 0.5, 0.283], ["In", 0.75, 0.75, 0.283], ["P", 0.125, 0.375, 0.2358], ["P", 0.375, 0.125, 0.2358], ["P", 0.125, 0.875, 0.2358], ["P", 0.375, 0.625, 0.2358], ["P", 0.625, 0.375, 0.2358], ["P", 0.875, 0.125, 0.2358], ["P", 0.625, 0.875, 0.2358], ["P", 0.875, 0.625, 0.2358], ["In", 0.0, 0.25, 0.1886], ["In", 0.25, 0.0, 0.1886], ["In", 0.0, 0.75, 0.1886], ["In", 0.25, 0.5, 0.1886], ["In", 0.5, 0.25, 0.1886], ["In", 0.75, 0.0, 0.1886], ["In", 0.5, 0.75, 0.1886], ["In", 0.75, 0.5, 0.1886], ["P", 0.125, 0.125, 0.1415], ["P", 0.375, 0.375, 0.1415], ["P", 0.125, 0.625, 0.1415], ["P", 0.375, 0.875, 0.1415], ["P", 0.625, 0.125, 0.1415], ["P", 0.875, 0.375, 0.1415], ["P", 0.625, 0.625, 0.1415], ["P", 0.875, 0.875, 0.1415], ["In", 0.999, 0.0021, 0.0946], ["In", 0.2505, 0.2515, 0.0925], ["In", 0.0039, 0.5012, 0.0936], ["In", 0.2499, 0.7511, 0.0925], ["In", 0.5023, 0.0003, 0.0909], ["In", 0.7553, 0.2384, 0.0966], ["In", 0.498, 0.5024, 0.094], ["In", 0.7503, 0.7502, 0.0947], ["P", 0.1388, 0.3888, 0.0443], ["P", 0.3714, 0.1282, 0.0371], ["P", 0.1256, 0.8834, 0.0478], ["P", 0.3717, 0.6224, 0.0446], ["P", 0.6262, 0.3621, 0.0531], ["P", 0.8665, 0.1144, 0.0456], ["P", 0.6376, 0.8778, 0.0434], ["P", 0.8747, 0.6253, 0.0479], ["In", 0.9912, 0.2633, 0.0116], ["In", 0.2187, 0.0174, 0.9938], ["In", 0.0043, 0.7462, 0.0022], ["In", 0.2306, 0.5354, 0.9892], ["In", 0.479, 0.2913, 0.0022], ["In", 0.7863, 0.9643, 0.9885], ["In", 0.5291, 0.724, 0.005], ["In", 0.7559, 0.4791, 0.0076], ["Sc", 0.8798, 0.4679, 0.9238], ["Hf", 0.545, 0.2174, 0.7668], ["O", 0.7137, 0.8293, 0.5538], ["O", 0.5782, 0.1505, 0.6052], ["O", 0.6179, 0.5793, 0.9917], ["O", 0.2288, 0.3877, 0.7656], ["O", 0.4282, 0.749, 0.7733], ["Hf", 0.2625, 0.8816, 0.8838], ["O", 0.088, 0.608, 0.6771], ["O", 0.0495, 0.3609, 0.7009], ["O", 0.0916, 0.4748, 0.5903], ["O", 0.8326, 0.7418, 0.7575], ["Sc", 0.9306, 0.9955, 0.6236], ["O", 0.0815, 0.1362, 0.9783], ["O", 0.4684, 0.8284, 0.5904], ["Hf", 0.6402, 0.4646, 0.8123], ["Hf", 0.793, 0.0159, 0.7724], ["O", 0.2624, 0.9933, 0.597], ["O", 0.9675, 0.9356, 0.7759], ["Sc", 0.1344, 0.8879, 0.5824], ["Sc", 0.6704, 0.3664, 0.6909], ["Hf", 0.3606, 0.3705, 0.8116], ["O", 0.372, 0.2153, 0.7798], ["O", 0.6236, 0.261, 0.5311], ["O", 0.4282, 0.0806, 0.5288], ["Hf", 0.5194, 0.8126, 0.6512], ["Hf", 0.7381, 0.2402, 0.5822], ["O", 0.0993, 0.9684, 0.6526], ["O", 0.5623, 0.4977, 0.6837], ["O", 0.839, 0.0664, 0.8338], ["O", 0.747, 0.2474, 0.6492], ["Hf", 0.0149, 0.0524, 0.928], ["Hf", 0.7455, 0.7283, 0.8187], ["Hf", 0.4682, 0.231, 0.5533], ["O", 0.5292, 0.3226, 0.8203], ["O", 0.9007, 0.4421, 0.5137], ["O", 0.8966, 0.4547, 0.6443], ["O", 0.9347, 0.1372, 0.7569], ["Sc", 0.1797, 0.5536, 0.7765], ["O", 0.1409, 0.1352, 0.7084], ["Hf", 0.7881, 0.7372, 0.6027], ["O", 0.919, 0.2788, 0.5909], ["O", 0.5508, 0.2368, 0.7022], ["O", 0.791, 0.3775, 0.819], ["O", 0.3098, 0.5434, 0.8258], ["Hf", 0.5623, 0.5265, 0.9313], ["Sc", 0.5311, 0.9213, 0.8116], ["O", 0.6715, 0.6535, 0.5015], ["O", 0.3824, 0.8432, 0.6926], ["O", 0.3476, 0.1251, 0.6765], ["O", 0.3395, 0.7259, 0.8679], ["O", 0.1353, 0.1655, 0.802], ["O", 0.281, 0.9672, 0.7538], ["Sc", 0.9298, 0.2798, 0.6581], ["Hf", 0.0235, 0.0118, 0.7132], ["O", 0.5316, 0.9833, 0.665], ["O", 0.4919, 0.5709, 0.5463], ["Sc", 0.3733, 0.9311, 0.5535], ["Sc", 0.0941, 0.3105, 0.851], ["O", 0.9955, 0.3404, 0.7912], ["O", 0.1708, 0.7219, 0.7892], ["O", 0.661, 0.048, 0.4937], ["Hf", 0.255, 0.6184, 0.6544], ["O", 0.5108, 0.3578, 0.6079], ["O", 0.0278, 0.0318, 0.5731], ["O", 0.5398, 0.5288, 0.8637], ["O", 0.9536, 0.8241, 0.6037], ["O", 0.8384, 0.3697, 0.7152], ["O", 0.391, 0.9073, 0.9267], ["O", 0.4652, 0.5047, 0.7754], ["O", 0.9313, 0.8672, 0.9583], ["O", 0.1782, 0.7536, 0.6259], ["O", 0.8979, 0.3886, 0.98], ["O", 0.566, 0.7717, 0.8486], ["Sc", 0.7495, 0.5132, 0.5251], ["Hf", 0.769, 0.983, 0.8849], ["Hf", 0.0295, 0.768, 0.6617], ["O", 0.8426, 0.0712, 0.935], ["Sc", 0.2762, 0.7992, 0.7434], ["O", 0.6994, 0.8897, 0.7941], ["O", 0.7839, 0.8148, 0.8767], ["O", 0.7821, 0.0512, 0.5982], ["O", 0.709, 0.1609, 0.7743], ["Hf", 0.4871, 0.6135, 0.7239], ["O", 0.1023, 0.5208, 0.8357], ["O", 0.5252, 0.7032, 0.9362], ["O", 0.2465, 0.5164, 0.9244], ["O", 0.1514, 0.2893, 0.5372], ["O", 0.3335, 0.224, 0.6008], ["O", 0.31, 0.484, 0.6219], ["O", 0.0958, 0.8226, 0.7197], ["Hf", 0.0198, 0.0503, 0.8271], ["Sc", 0.6804, 0.05, 0.6522], ["O", 0.1263, 0.7574, 0.8877], ["O", 0.1662, 0.97, 0.8387], ["O", 0.2592, 0.3187, 0.8557], ["O", 0.846, 0.6081, 0.5679], ["O", 0.1701, 0.9685, 0.9317], ["O", 0.1221, 0.2477, 0.6272], ["O", 0.4656, 0.4061, 0.9556], ["Hf", 0.2089, 0.6065, 0.876], ["O", 0.003, 0.579, 0.7609], ["Hf", 0.9536, 0.7704, 0.8964], ["O", 0.2985, 0.6178, 0.7195], ["O", 0.5103, 0.043, 0.766], ["O", 0.3809, 0.3377, 0.5143], ["Hf", 0.8305, 0.2856, 0.7698], ["O", 0.9268, 0.6287, 0.9263], ["O", 0.8599, 0.6915, 0.6653], ["O", 0.6667, 0.9253, 0.9407], ["O", 0.7369, 0.9803, 0.7132], ["O", 0.6038, 0.7367, 0.7043], ["O", 0.231, 0.8494, 0.5323], ["O", 0.8353, 0.1642, 0.5284], ["O", 0.9669, 0.9449, 0.8786], ["O", 0.7024, 0.859, 0.6425], ["O", 0.6237, 0.6287, 0.7865], ["Hf", 0.7634, 0.8072, 0.7025], ["Sc", 0.9608, 0.5069, 0.6992], ["Sc", 0.7737, 0.9884, 0.5337], ["Hf", 0.9289, 0.4563, 0.5825], ["O", 0.9373, 0.7201, 0.8322], ["Sc", 0.0106, 0.1795, 0.5432], ["Sc", 0.9306, 0.4971, 0.8245], ["O", 0.7749, 0.5711, 0.8408], ["O", 0.607, 0.9876, 0.8649], ["O", 0.6563, 0.3652, 0.7559], ["O", 0.038, 0.1599, 0.8795], ["Sc", 0.415, 0.003, 0.7124], ["Hf", 0.2092, 0.3566, 0.5912], ["O", 0.9307, 0.1104, 0.6711], ["Hf", 0.1155, 0.271, 0.7482], ["Sc", 0.467, 0.2235, 0.646], ["O", 0.7128, 0.4604, 0.932], ["O", 0.4737, 0.8432, 0.5078], ["Sc", 0.4996, 0.5236, 0.6155], ["O", 0.9157, 0.8931, 0.684], ["O", 0.8745, 0.9015, 0.4933], ["O", 0.1446, 0.6783, 0.9788], ["Sc", 0.2898, 0.0646, 0.8041], ["O", 0.9651, 0.4006, 0.8774], ["O", 0.6255, 0.6667, 0.6055], ["O", 0.4277, 0.6551, 0.6541], ["Hf", 0.0065, 0.7537, 0.775], ["Hf", 0.2111, 0.1076, 0.6415], ["O", 0.7439, 0.4104, 0.5746], ["Hf", 0.5622, 0.7333, 0.5449], ["O", 0.3808, 0.955, 0.8413], ["Hf", 0.4544, 0.6487, 0.8249], ["Hf", 0.5391, 0.857, 0.9076], ["O", 0.0845, 0.1234, 0.4891], ["O", 0.1189, 0.62, 0.5038]]}, "definitions": "The barrier for holes is the channel's valence edge less the insulator's, and that for electrons is the insulator's conduction edge less the channel's. By our own rule, the glass's valence edge passes over one filled level for every 20 anions, which in oxides usually puts it 0.2 to 0.7 eV under the highest, and with nitrogen can put it further. Its conduction edge passes over up to as many empty levels that are spread over fewer than ten atoms.", "run_times": ["r²SCAN and HSE06 on the channel's crystal in our DFT code (8 atoms): 28 s on 16 vCPUs (AMD EPYC).", "melt, quench and vibrations of the glass with PET-MAD, 6 runs (98 atoms): 1,134 to 1,281 s each on 4 vCPUs (Intel Xeon).", "r²SCAN relaxation of the glass in our DFT code, 6 runs (98 atoms): 154 to 332 s each on 16 vCPUs (AMD EPYC, Intel Xeon).", "levels of the glass in our DFT code, once with HSE06 and twice with dielectric-dependent PBE0, 6 runs (98 atoms): 350 to 711 s each on 16 vCPUs (AMD EPYC, Intel Xeon).", "melt and quench of the insulator on the channel with PET-MAD, 10 runs (240 atoms): 952 to 1,344 s each on 16 vCPUs (AMD EPYC, Intel Xeon).", "r²SCAN relaxation of the stack in our DFT code, 10 runs (240 atoms): 275 to 508 s each on 16 vCPUs (AMD EPYC, Intel Xeon)."]}